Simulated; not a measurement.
{"formula": "CdIn2Se4", "space_group": "I-42m", "property": "Bader charges", "method": {"name": "r²SCAN+rVV10, with Bader's analysis of the density", "program": "our DFT code", "known_error": "In our tests on over 100 crystals, our DFT code's and VASP's mean charges of an element differed by 0.01 e in the median, and by about 0.3 e at most, in perchlorates, where our DFT code's match a calculation with all the electrons."}, "notes": ["A Bader charge is not an oxidation state: in a salt it's usually smaller, and in an alloy it also counts how the atoms share the space.", "Our own script averages the atoms' charges, and gives any maximum of the density on a bond between two like atoms of a non-metal or metalloid to those atoms.", "The remaining notes are on the crystal's structure and ground state.", "The gap in r²SCAN+rVV10 is typically 20 to 30% too narrow, by our tests."], "structure": {"cell": {"a": 5.793, "c": 23.742}, "sites": [["Cd", "4e", 0, 0, 0.1259], ["In", "4c", 0, 0.5, 0], ["In", "4d", 0, 0.5, 0.25], ["Se", "8i", 0.222, 0.222, 0.317], ["Se", "8i", 0.2256, 0.2256, 0.5672]], "relaxed_in": "r²SCAN+rVV10", "starting_structure": "a calculated one from the Materials Cloud three-dimensional crystals database, as copied in the data set Massive Atomic Diversity"}, "values": {"mean_charges_e": {"Cd": 0.77, "In": 1.13, "Se": -0.76}, "mean_basin_volumes_Å3": {"Cd": 21.9, "In": 21.0, "Se": 33.9}}, "ground_state": {"method": "r²SCAN+rVV10", "program": "our DFT code", "energy_above_hull_meV_per_atom": 0, "magnetic_order": "none"}, "run_times": {"this_property": ["Our DFT code, r²SCAN+rVV10 single point with Bader charges (14 atoms, 100 k-points): 73 s on 4 vCPUs (Intel Xeon)."]}}